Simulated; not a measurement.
{"formula": "Ti3MoN4", "space_group": "Pm-3m", "property": "shifts of the vibrations at Γ with pressure", "method": {"name": "harmonic modes at Γ, from force constants by perturbation theory in r²SCAN, in cells with 2% less and more volume, with the shape and atoms relaxed", "program": "The DFT code, with our own scripts for the modes and their slopes", "known_error": "In our only test on a metal, Sb, the slope was nearly twice the measured one, while in 14 insulators without moments, half of 62 measured slopes, all under 10 cm⁻¹ per GPa, were met within 0.4."}, "notes": ["A Grüneisen parameter is −d ln ν/d ln V, and a slope is that times the frequency over the bulk modulus, both at zero pressure and 0 K.", "A line whose frequency is imaginary or zero is given no shift.", "A negative frequency is an imaginary one.", "The k-points can move a metal's low modes far: in our tests a denser mesh raised one by half in one metal, and made a large imaginary one real in another."], "caution": "Some of these results are doubtful; see the notes after them.", "structure": {"cell": {"a": 4.254}, "sites": [["Ti", "3c", 0, 0.5, 0.5], ["Mo", "1a", 0, 0, 0], ["N", "1b", 0.5, 0.5, 0.5], ["N", "3d", 0.5, 0, 0]], "relaxed_in": "r²SCAN", "starting_structure": "an ordered model of a disordered alloy, made by putting other elements into a structure from the Materials Project or the Crystallography Open Database and relaxing it with the learned potential PET-OMat"}, "values": {"highest_mode_slope_cm-1_per_GPa": null, "highest_mode_gruneisen_parameter": null, "least_gruneisen_parameter_of_modes_from_50_cm-1": null, "modes": [{"frequency_cm-1": -107, "symmetry": "T1u", "allowed_in": "infrared", "gruneisen_parameter": null, "slope_cm-1_per_GPa": null, "kinetic_energy_and_motion": "Mo 56%, Ti 31%"}, {"frequency_cm-1": 175, "symmetry": "T2u", "allowed_in": "neither Raman nor infrared", "gruneisen_parameter": null, "slope_cm-1_per_GPa": null, "kinetic_energy_and_motion": "Ti 90%"}, {"frequency_cm-1": 268, "symmetry": "T1u", "allowed_in": "infrared", "gruneisen_parameter": null, "slope_cm-1_per_GPa": null, "kinetic_energy_and_motion": "Ti 95%"}, {"frequency_cm-1": 442, "symmetry": "T1u", "allowed_in": "infrared", "gruneisen_parameter": null, "slope_cm-1_per_GPa": null, "kinetic_energy_and_motion": "N 81%, Ti 18%; stretches Ti–N"}, {"frequency_cm-1": 471, "symmetry": "T2u", "allowed_in": "neither Raman nor infrared", "gruneisen_parameter": null, "slope_cm-1_per_GPa": null, "kinetic_energy_and_motion": "N 90%; stretches Ti–N"}, {"frequency_cm-1": 528, "symmetry": "T1u", "allowed_in": "infrared", "gruneisen_parameter": null, "slope_cm-1_per_GPa": null, "kinetic_energy_and_motion": "N 93%; stretches Ti–N"}, {"frequency_cm-1": 541, "symmetry": "T1u", "allowed_in": "infrared", "gruneisen_parameter": null, "slope_cm-1_per_GPa": null, "kinetic_energy_and_motion": "N 90%; stretches Mo–N"}], "bulk_modulus_GPa": 310}, "ground_state": {"method": "r²SCAN", "program": "dft", "energy_above_hull_meV_per_atom": 95, "magnetic_order": "none"}, "repeats": [{"of": "the vibrations' shifts with pressure", "report": ["Where the record gives no value, any figure that this repeat has for it isn't a value either.", "There is no shift to repeat."]}], "notes_on_the_results": {"notes": ["If it's really a metal, free electrons largely hide the infrared lines.", "An imaginary frequency means that in r²SCAN the crystal would distort along that vibration. Moving the atoms along the vibration at 107i cm⁻¹ would lower the space group to P4mm, R3m or Amm2, or further, depending on how its components are combined.", "No shift counts as a value, since the structure is unstable as calculated.", "Its harmonic spectrum, by frozen waves, has a mode of 106i cm⁻¹ at Γ, so the crystal may distort at 0 K, and all of this is for the undistorted structure."]}, "run_times": {"this_property": ["r²SCAN relaxation in a fixed cell, 3 runs (8 atoms, 1,024 k-points, 1 step): 9 to 10 s each on 4 vCPUs (AMD EPYC), summing to 29 s.", "r²SCAN DFPT Γ-point phonons with their ground state, 3 runs (8 atoms, 1,024 k-points): 1.7 to 1.8 min each on 16 vCPUs (AMD EPYC), summing to 5.2 min.", "Together these used 86 vCPU-minutes."]}}